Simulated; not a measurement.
{"formula": "HfFeIrAl", "space_group": "F-43m", "property": "Raman spectrum", "method": {"name": "harmonic modes at Γ, from force constants, Born charges and Raman tensors by perturbation theory in r²SCAN, with Placzek's formula for a powder's areas at 532 nm and 300 K, off resonance", "program": "The DFT code, with our own scripts for the modes, their symmetries and their areas", "known_error": "In our tests on 40 insulators, half of 110 measured Raman lines were met within 1.4%, and nine in ten within 7%."}, "notes": ["Strongest means of largest area. Widths aren't calculated, and a narrow line may stand taller.", "Stability away from Γ wasn't calculated.", "The values leave out spin–orbit coupling.", "The remaining notes are on the crystal's structure and ground state.", "r²SCAN puts the magnetic metals Cr, Fe and Co too low in energy beside many of their compounds, so one that has been made can seem unstable, most of all where that element is among its competing phases.", "In an intermetallic compound, boride, carbide or silicide of a transition metal, the gap in r²SCAN can be too wide as well as too narrow."], "caution": "Some of these results are doubtful; see the notes after them.", "values": {"lines_allowed_by_symmetry": 3, "strongest_line_cm-1": null, "strongest_line_percent_of_area": null, "strongest_line_efficiency_1e-9_per_cm_per_sr": null, "total_efficiency_1e-9_per_cm_per_sr": null, "lines": [{"frequency_cm-1": 186, "symmetry": "T2", "area_percent_of_strongest": null, "kinetic_energy_and_motion": "Hf 51%, Ir 49%"}, {"frequency_cm-1": 239, "symmetry": "T2", "area_percent_of_strongest": null, "kinetic_energy_and_motion": "Fe 81%"}, {"frequency_cm-1": 297, "symmetry": "T2", "area_percent_of_strongest": null, "kinetic_energy_and_motion": "Al 91%"}], "optical_modes_by_where_symmetry_allows_them": {"Raman and infrared": "3T2"}, "mean_electronic_permittivity": 28.81}, "structure": {"cell": {"a": 6.146}, "sites": [["Hf", "4a", 0, 0, 0], ["Fe", "4c", 0.25, 0.25, 0.25], ["Ir", "4d", 0.75, 0.75, 0.75], ["Al", "4b", 0.5, 0.5, 0.5]], "relaxed_in": "r²SCAN", "starting_structure": "a calculated one from the Open Quantum Materials Database"}, "ground_state": {"method": "r²SCAN", "program": "dft", "energy_above_hull_meV_per_atom": 50, "magnetic_order": "none"}, "notes_on_the_results": {"notes": ["In r²SCAN the least direct gap is only 0.56 eV, under our limit of 0.7 eV, below which a response of third order depends strongly on the gap, and may not be converged. So the lines' areas are unsettled, and nothing that rests on them counts as a value.", "By the unsettled areas, the line of largest area, at 239 cm⁻¹ and of symmetry T2, has an efficiency of 776 × 10⁻⁹ per cm and steradian, and 75% of the area of all the transverse lines. Together, they have 1031 × 10⁻⁹ per cm and steradian.", "With a least direct gap of only 0.56 eV in r²SCAN, the Raman strengths are rough, and in our test a gap of 1.2 eV gave ZnO the wrong strongest line. They grow fast as a gap narrows, so any error in the gap shows in them, and a laser of 2.33 eV that is near the real gap, or above it, gives other strengths, by resonance.", "Polar modes are given at their transverse frequencies, with only the Raman area that is scattered within about 15 cm⁻¹ of those. Their longitudinal and oblique waves scatter at other frequencies, up to 321 cm⁻¹, and are left out of the lines, the total and the shares."]}, "run_times": {"this_property": ["r²SCAN DFPT Γ-point phonons, permittivity and Born charges with their ground state (4 atoms, 9×9×9 k-mesh, 19×19×19 k-mesh for the density and further k-points of its own for the field's response): 2.3 min on 4 vCPUs (AMD EPYC).", "r²SCAN DFPT Raman tensors and χ⁽²⁾ with their ground state (4 atoms, 6×6×6 k-mesh, 14×14×14 k-mesh for the density and further k-points of its own for the field's response): 9.9 min on 16 vCPUs (AMD EPYC).", "Together these used 2.8 vCPU-hours."]}}